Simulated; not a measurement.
{"series": "Ions by the loss of CO from MCpCl(CO)2, in the gas", "what_changes": "the central atom, M", "about": "These values are gathered from the members' own records, and the series may have further members that aren't given here. A pair of members is compared in the methods that have both. The methods disagree on it if two put it in opposite orders, each by more than any stated margin, and it's otherwise too close to tell if one is within that margin. Signs are counted likewise. A percentage is null where the mean size is within the margin. Agreement between methods doesn't show that they're right.", "quantities": [{"quantity": "the threshold at 0 K of dissociative ionisation, in eV", "methods_and_checks": ["A threshold is the least energy that an electron has to bring for the parts at rest, with no barrier or resonance calculated, and a negative one means that the step gives out energy. Single points in PySCF, in a triple-zeta basis with diffuse functions (quadruple zeta for CCSD(T)), on ωB97X-D3(BJ) structures, with a shared spin–orbit shift and, unless the value is vertical, zero-point energy. A member may never have been made. Each ion has the lowest form that any start reached. Other isomers weren't searched for, and may lie lower. The check that follows covers only the members that are marked as within it. On 16 measured thresholds of dissociative ionisation (of halomethanes, three hydrides and three carbonyls), ωB97M-V is off by a mean of 0.25 eV (2.1%), which passes the limit of 3% that was set beforehand, as do its trends."], "members": [{"member": "e⁻ + MoCpCl(CO)2 → MoCpCl(CO)⁺ + CO + 2 e⁻", "note": "The triplet of MoCpCl(CO)2 lies too close to its singlet to be sure of its spin. The quartet of MoCpCl(CO)⁺ lies too close to its doublet to be sure of its spin.", "ωB97M-V": 8.27, "PBE0-D3(BJ)": 8.56, "r²SCAN-D4": 8.69, "B2GP-PLYP-D3(BJ)": 8.63}, {"member": "e⁻ + FeCpCl(CO)2 → FeCpCl(CO)⁺ + CO + 2 e⁻", "note": "In the reference determinant of B2GP-PLYP-D3(BJ), FeCpCl(CO)⁺ is a mixture of spins (⟨S²⟩ is 4.39, against 3.75 for a pure quartet), which makes B2GP-PLYP-D3(BJ) less sure.", "ωB97M-V": 8.4, "PBE0-D3(BJ)": 8.42, "r²SCAN-D4": 8.98, "B2GP-PLYP-D3(BJ)": 9.35}, {"member": "e⁻ + RuCpCl(CO)2 → RuCpCl(CO)⁺ + CO + 2 e⁻", "ωB97M-V": 9.31, "PBE0-D3(BJ)": 9.53, "r²SCAN-D4": 9.6, "B2GP-PLYP-D3(BJ)": 9.67}], "agreement": {"all methods": {"on_each_member's_sign": {"agree": 3, "disagree": 0}, "on_each_pair's_order": {"agree": 2, "disagree": 1}}, "PBE0-D3(BJ) against ωB97M-V": {"on_each_member's_sign": {"agree": 3, "disagree": 0}, "on_each_pair's_order": {"agree": 2, "disagree": 1}, "mean_difference": 0.177, "mean_absolute_difference_as_percent_of_the_mean_size": 2.0, "mean_absolute_difference_in_changes_between_members_as_percent_of_their_mean_size": 26.0}, "r²SCAN-D4 against ωB97M-V": {"on_each_member's_sign": {"agree": 3, "disagree": 0}, "on_each_pair's_order": {"agree": 3, "disagree": 0}, "mean_difference": 0.43, "mean_absolute_difference_as_percent_of_the_mean_size": 5.0, "mean_absolute_difference_in_changes_between_members_as_percent_of_their_mean_size": 27.9}, "B2GP-PLYP-D3(BJ) against ωB97M-V": {"on_each_member's_sign": {"agree": 3, "disagree": 0}, "on_each_pair's_order": {"agree": 3, "disagree": 0}, "mean_difference": 0.557, "mean_absolute_difference_as_percent_of_the_mean_size": 6.4, "mean_absolute_difference_in_changes_between_members_as_percent_of_their_mean_size": 56.7}}}, {"quantity": "the threshold at 0 K of dissociative attachment, with the electron on what remains, in eV", "methods_and_checks": ["A threshold is the least energy that an electron has to bring for the parts at rest, with no barrier or resonance calculated, and a negative one means that the step gives out energy. Single points in PySCF, in a triple-zeta basis with diffuse functions (quadruple zeta for CCSD(T)), on ωB97X-D3(BJ) structures, with a shared spin–orbit shift and, unless the value is vertical, zero-point energy. A member may never have been made. Each ion has the lowest form that any start reached. Other isomers weren't searched for, and may lie lower. Thresholds of attachment aren't checked against measurements."], "members": [{"member": "e⁻ + MoCpCl(CO)2 → MoCpCl(CO)⁻ + CO", "note": "The triplet of MoCpCl(CO)2 lies too close to its singlet to be sure of its spin. "}, {"member": "e⁻ + FeCpCl(CO)2 → FeCpCl(CO)⁻ + CO", "note": "The methods disagree on the spin of FeCpCl(CO)⁻: the doublet is lower in r²SCAN-D4, by up to 0.25 eV. The relaxed FeCpCl(CO)⁻ is taken as the quartet in every method. In the reference determinant of B2GP-PLYP-D3(BJ), FeCpCl(CO)⁻ is a mixture of spins (⟨S²⟩ is 4.41, against 3.75 for a pure quartet), which makes B2GP-PLYP-D3(BJ) less sure.", "ωB97M-V": -0.88, "PBE0-D3(BJ)": -0.87, "r²SCAN-D4": -0.22, "B2GP-PLYP-D3(BJ)": 0.21}, {"member": "e⁻ + RuCpCl(CO)2 → RuCpCl(CO)⁻ + CO", "ωB97M-V": -0.31, "PBE0-D3(BJ)": -0.07, "B2GP-PLYP-D3(BJ)": -0.09}]}]}